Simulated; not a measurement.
{"formula": "Li4DyHo3S8", "space_group": "R-3m", "property": "band gap", "method": {"name": "HSE06, without phonons or spin–orbit coupling", "program": "our DFT code", "known_error": "In our tests on six semiconductors with 4f electrons in the core, HSE06's gap was narrower than the measured one, mostly an edge of absorption, by 0.35 eV on average and by up to 0.6."}, "notes": ["Whether the gap is direct is left open, since the calculated cell is nearly 4 copies of a smaller one, whose bands it folds together.", "Real 4f levels can lie within the gap, and absorb light below it.", "The remaining notes are on the crystal's structure and ground state.", "Dy and Ho are calculated as trivalent, with their 4f electrons held in the core, so those moments and levels are left out. Their PAW files are pslibrary's, regenerated with an added f projector that was set by agreement with VASP."], "values": {"band_gap_eV": 2.87, "gap_type": null, "least_direct_gap_eV": null}, "structure": {"cell": {"a": 7.776, "c": 18.494}, "sites": [["Li", "3a", 0, 0, 0], ["Li", "9e", 0.5, 0, 0], ["Dy", "3b", 0, 0, 0.5], ["Ho", "9d", 0.5, 0, 0.5], ["S", "6c", 0, 0, 0.2495], ["S", "18h", 0.1661, 0.8339, 0.0837]], "relaxed_in": "r²SCAN", "starting_structure": "a calculated one from the Alexandria database"}, "ground_state": {"method": "r²SCAN", "program": "our DFT code", "energy_above_hull_meV_per_atom": 0, "band_gap_eV": 2.35, "magnetic_order_without_4f_moments": "none"}, "run_times": {"this_property": ["Our DFT code, HSE06 single point with band energies (16 atoms, 3×3×3 k-mesh, bands at 3 k-points): 45 s on 16 vCPUs (AMD EPYC)."]}}